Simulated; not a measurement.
{"formula": "Bi2AlSe2BrCl4", "space_group": "P-1", "property": "refractive index and optical absorption", "method": {"name": "r²SCAN+rVV10 by independent particles, moved to HSE06's gap, without excitons, local fields, phonons or spin–orbit coupling", "program": "dft", "known_error": "In our tests on 54 crystals with direct gaps over 1.2 eV, it missed the refractive index measured below the gap by 3% on average, while Abbe numbers were about a quarter too high, and absorption near the edge was often only half the measured."}, "notes": ["Local fields would lower the index and the absorption most for light polarised perpendicular to its layers. In our tests on four layered semiconductors, that index less the one within the layers was 0.2 to 0.6 too high, so a large birefringence may be half the real one, and a small one many times too small or of the wrong sign. If p, d or f levels of Bi form a band edge, spin–orbit coupling mixes them, which can shrink the spread between polarisations.", "The onsets share the error of HSE06's gap. In our tests on 56 compounds of Tl, Pb or Bi, HSE06 without spin–orbit coupling missed the measured gap by 0.5 eV on average, and was usually too wide.", "Coordinates of k are in the reciprocal axes of the conventional cell.", "The remaining notes are on the crystal's structure and ground state.", "Without spin–orbit coupling, the gap in r²SCAN+rVV10 of a compound of Pb, Bi or Po can be far wider than the real one, as it is in PbTe and Bi₂Te₃.", "With spin–orbit coupling a gap in r²SCAN+rVV10 is usually too narrow, so it needn't be nearer the real one than the gap without."], "caution": "Some of these results are doubtful; see the notes after them.", "values": {"refractive_index_at_long_wavelengths": 2.48, "electronic_permittivity": 6.17, "refractive_index_at_589_nm": 2.75, "refractive_index_at_589_nm_by_polarisation": {"nearly perpendicular to the ab plane": 2.51, "at 18° from a": 2.78, "along b": 2.94}, "birefringence_at_long_wavelengths": 0.258, "birefringence_at_589_nm": 0.428, "abbe_number": null, "onset_of_direct_absorption_at_1_per_μm_eV": 2.34, "onset_above_band_gap_eV": 0.52, "onset_of_direct_absorption_at_10_per_μm_eV": 3.07, "direct_absorption_at_589_nm_per_μm": 0, "efficiency_of_an_ideal_solar_cell_0.5_μm_thick_by_direct_absorption_percent": 10.9}, "structure": {"cell": {"a": 6.827, "b": 8.217, "c": 11.319, "alpha": 68.86, "beta": 73.73, "gamma": 72.49}, "sites": [["Bi", "2i", 0.2786, 0.1208, 0.1235], ["Bi", "2i", 0.2788, 0.6133, 0.1309], ["Al", "2i", 0.1646, 0.2285, 0.4624], ["Se", "2i", 0.4316, 0.7103, 0.8652], ["Se", "2i", 0.4392, 0.2104, 0.8562], ["Br", "1a", 0, 0, 0], ["Br", "1c", 0, 0.5, 0], ["Cl", "2i", 0.051, 0.1534, 0.6668], ["Cl", "2i", 0.0604, 0.6487, 0.6618], ["Cl", "2i", 0.3353, 0.9888, 0.4095], ["Cl", "2i", 0.3493, 0.4229, 0.4154]], "relaxed_in": "r²SCAN+rVV10", "starting_structure": "a measured one from the Crystallography Open Database"}, "ground_state": {"method": "r²SCAN+rVV10", "program": "dft", "energy_above_hull_meV_per_atom": 0, "magnetic_order": "none"}, "notes_on_the_results": {"notes": ["Every transition is moved up by 0.36 eV, which makes the least direct gap 2.32 eV, as in HSE06. The band gap in HSE06 is 1.83 eV, and without phonons nothing is absorbed between the two.", "The transition across r²SCAN+rVV10's least direct gap, at the zone-boundary point k = (0.5, 0, 0.5), is allowed: its Kane energy 2|p|²/m is 2.26 eV, as a mean over polarisations.", "Some polarisation reaches 1 per μm at 2.32 eV, and at 2.68 eV all of them do, a spread of 0.36 eV. The first polarisation lies nearly perpendicular to the bc plane and the last nearly perpendicular to the ab plane, 85° apart.", "Up to 9 eV, the mean ε₂, smoothed, has a peak of 11 at 4.7 eV.", "The mean index rises by 0.2470 from 656 to 486 nm, for an Abbe number of 7.1, which doesn't count, since the crystal absorbs at or near those wavelengths.", "Sunlight (AM1.5G) offers 19.0 mA/cm² above the band gap of 1.83 eV, of which a film 500 nm thick on a mirror, with no reflection at its front, absorbs 7.9 by direct transitions. With only the radiative loss of a perfect absorber with that gap, a film's efficiency would be 10.9%. With so indirect a gap a real film also absorbs with a phonon's help, as silicon does, and could be far more efficient.", "Spin–orbit coupling, which is left out, narrows the least direct gap by 0.70 eV, and may move the onsets by as much. The absorption at 589 nm could then be much stronger. A solar cell's efficiency could be far from this one."]}, "run_times": {"this_property": ["HSE06 single point with band energies (20 atoms, 30 k-points, bands at 3 k-points): 41 s on 32 vCPUs (AMD EPYC).", "r²SCAN+rVV10 single point with independent-particle optics, 2 runs (20 atoms, 40 k-points): 26 s (1 k-point for the optics, 37 empty bands) and 17 min (99 empty bands) on 16 vCPUs (AMD EPYC).", "Together these used 5.0 vCPU-hours."]}}